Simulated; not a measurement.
{"formula": "MgPd6Te2", "space_group": "P-62m", "property": "electric field gradients and quadrupole couplings", "method": {"name": "r²SCAN", "program": "our DFT code", "known_error": "In our tests on 74 crystals, 83 quadrupole couplings of various elements lay typically 10% from the measured ones, and within 25% four times in five, though small ones can be far off."}, "notes": ["The gradients are for atoms at rest. Vzz is the tensor's principal value of largest size. A coupling is the size of eQVzz/h, for the isotope's tabulated quadrupole moment Q (Stone, IAEA, INDC(NDS)-0833, 2021). A site's number counts its element's sites in the structure's order.", "Spin–orbit coupling is left out, which can move the gradients at and beside Te. In our tests it moved some heavy elements' by next to nothing, and Bi's in Bi₂Se₃ by over half."], "caution": "Some of these results are doubtful; see the notes after them.", "values": {"sites": {"Mg": {"Vzz_1e21_V_per_m2": -0.27, "asymmetry": 0.0, "Vzz_axis": "along c", "isotope": "25Mg", "quadrupole_coupling_size_MHz": 1.3, "highest_NQR_line_MHz": 0.391}, "Pd1": {"Vzz_1e21_V_per_m2": -2.37, "asymmetry": 0.77, "isotope": "105Pd", "quadrupole_coupling_size_MHz": 37.8, "highest_NQR_line_MHz": 10.4}, "Pd2": {"Vzz_1e21_V_per_m2": -0.29, "asymmetry": 0.58, "isotope": "105Pd", "quadrupole_coupling_size_MHz": 4.61, "highest_NQR_line_MHz": 1.31}, "Te": {"Vzz_1e21_V_per_m2": 2.84, "asymmetry": 0.0}}}, "structure": {"cell": {"a": 7.072, "c": 3.584}, "sites": [["Mg", "1a", 0, 0, 0], ["Pd", "3f", 0.3811, 0, 0], ["Pd", "3g", 0.7345, 0, 0.5], ["Te", "2d", "1/3", "2/3", 0.5]], "relaxed_in": "r²SCAN", "starting_structure": "a calculated one from the Alexandria database"}, "ground_state": {"method": "r²SCAN", "program": "our DFT code", "energy_above_hull_meV_per_atom": 103, "magnetic_order": "none"}, "notes_on_the_results": {"notes": ["The gradient at Pd1 and Pd2 is what is left of large parts that cancel. In our repeats of gradients over 0.3 × 10²¹ V/m² that passed our other checks, our DFT code's and VASP's sizes differed by over a quarter at 3 of 36 sites of Pd and 12 of 55 of Pt.", "At Pd1, Pd2 and Te, a coarser mesh of k-points may change the gradient by up to a quarter, or by 0.04 × 10²¹ V/m² where it is small."]}, "run_times": {"this_property": ["Our DFT code, r²SCAN single point with electric field gradients (9 atoms, 3,312 k-points): 33 s on 16 vCPUs (Intel Xeon).", "Our DFT code, r²SCAN single point with electric field gradients (9 atoms, 1,458 k-points): 68 s on 4 vCPUs (Intel Xeon).", "Together these used 13 vCPU-minutes."]}}